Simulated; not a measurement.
{"formula": "Y3Mg4Rh4", "space_group": "Immm", "property": "electric field gradients and quadrupole couplings", "method": {"name": "r²SCAN", "program": "dft", "known_error": "In our tests on 74 crystals, 83 quadrupole couplings of various elements lay typically 10% from the measured ones, and within 25% four times in five, though small ones can be far off."}, "notes": ["The gradients are for atoms at rest. Vzz is the tensor's principal value of largest size. A coupling is the size of eQVzz/h, for the isotope's tabulated quadrupole moment Q (Stone, IAEA, INDC(NDS)-0833, 2021). A site's number counts its element's sites in the structure's order."], "caution": "Some of these results are doubtful; see the notes after them.", "structure": {"cell": {"a": 3.857, "b": 7.903, "c": 14.445}, "sites": [["Y", "2a", 0, 0, 0], ["Y", "4j", 0.5, 0, 0.387], ["Mg", "8l", 0, 0.3114, 0.3269], ["Rh", "4h", 0, 0.1958, 0.5], ["Rh", "4i", 0, 0, 0.2418]], "relaxed_in": "r²SCAN", "starting_structure": "a calculated one from the Alexandria database"}, "values": {"sites": {"Y1": {"Vzz_1e21_V_per_m2": 4.5, "asymmetry": 0.31}, "Y2": {"Vzz_1e21_V_per_m2": -6.19, "asymmetry": 0.73}, "Mg": {"Vzz_1e21_V_per_m2": -0.94, "asymmetry": 0.39, "Vzz_axis": "at 47° to its shortest bond (to Rh)", "isotope": "25Mg", "quadrupole_coupling_size_MHz": 4.53, "highest_NQR_line_MHz": 1.32}, "Rh1": {"Vzz_1e21_V_per_m2": 4.42, "asymmetry": 0.85}, "Rh2": {"Vzz_1e21_V_per_m2": -3.72, "asymmetry": 0.29}}}, "ground_state": {"method": "r²SCAN", "program": "dft", "energy_above_hull_meV_per_atom": 80, "magnetic_order": "none"}, "notes_on_the_results": {"notes": ["At Y1, Y2, Rh1 and Rh2, a coarser mesh of k-points may change the gradient by up to a quarter, or by 0.04 × 10²¹ V/m² where it is small.", "Where the asymmetry is near 1, Vzz's sign and axis say little."]}, "run_times": {"this_property": ["r²SCAN single point with electric field gradients (11 atoms, 1,080 k-points): 21 s on 16 vCPUs (AMD EPYC).", "r²SCAN single point with electric field gradients (11 atoms, 400 k-points): 17 s on 4 vCPUs (Intel Xeon).", "Together these used 6.7 vCPU-minutes."]}}